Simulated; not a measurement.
{"formula": "Co3NbO8", "space_group": "Cc", "property": "spontaneous polarisation and its reversal", "method": {"name": "r²SCAN+U (U = 2.3 eV on Co), with a search for a non-polar structure from which the Berry phase could be followed, at 0 K", "program": "The DFT code, with our own scripts for that search", "known_error": "The error of these figures isn't known, since our tests against measurement counted no such run."}, "notes": ["References were sought only in the crystal's primitive cell. An antipolar order that needs a larger cell wasn't tried, and could lie far lower, even below the crystal.", "The remaining notes are on the crystal's structure and ground state.", "In our tests on oxides, the gap in r²SCAN with a U missed measured ones by 0.5 eV on average, and was about as often too wide as too narrow.", "r²SCAN+U can choose the wrong magnetic order, or give one to a crystal that really has none."], "caution": "Some of these results are doubtful; see the notes after them.", "structure": {"cell": {"a": 5.659, "b": 9.698, "c": 9.093, "beta": 90.23}, "sites": [["Co", "4a", 0, 0.087, 0], ["Co", "4a", 0.0051, 0.4129, 0.5001], ["Co", "4a", 0.2516, 0.1656, 0.5022], ["Nb", "4a", 0.2451, 0.337, 0.7834], ["O", "4a", 0.0057, 0.0781, 0.3878], ["O", "4a", 0.0333, 0.2542, 0.6194], ["O", "4a", 0.2491, 0.1661, 0.8884], ["O", "4a", 0.2515, 0.3274, 0.3965], ["O", "4a", 0.2537, 0.0001, 0.5994], ["O", "4a", 0.2595, 0.481, 0.6147], ["O", "4a", 0.4788, 0.2575, 0.6152], ["O", "4a", 0.496, 0.0799, 0.3845]], "relaxed_in": "r²SCAN+U (U = 2.3 eV on Co)", "starting_structure": "a calculated one from the Materials Project"}, "values": {"spontaneous_polarisation_μC_per_cm2": null, "switching_barrier_upper_bound_meV_per_atom": null, "polar_well_depth_upper_bound_meV_per_atom": null, "ideal_switching_field_upper_bound_MV_per_cm": null}, "ground_state": {"method": "r²SCAN+U", "program": "dft", "energy_above_hull_meV_per_atom": 164, "magnetic_order": "antiferromagnetic"}, "notes_on_the_results": {"notes": ["No polarisation or barrier is given. The reference is a non-polar structure halfway to the reversed crystal, but a point on the way to it couldn't be calculated. Each atom is taken straight to a nearby place of its kind in the reversed copy, so routes on which a group turns far, and most on which layers slide, aren't tried.", "Relaxed with its symmetry held, the reference has space group C2/c, and came out 138 meV per atom above the crystal.", "With its own axes and origin, it has a = 5.36 Å, b = 9.52 Å, c = 10.502 Å and beta = 97.04°, with Co at 4c (0.25, 0.25, 0), Co at 8f (0.1578, 0.1184, 0.4884), Nb at 4e (0, 0.9781, 0.25), O at 8f (0.0052, 0.1765, 0.8714), O at 8f (0.0501, 0.2925, 0.4315), O at 8f (0.1698, 0.0579, 0.0816) and O at 8f (0.2201, 0.434, 0.6559).", "This reference did relax, but we give no depth for the polar well where a calculation on its route failed or is in doubt.", "With a U this crystal's electrons have several states, which weren't searched again in the reference. That could therefore lie lower, so its energy, the well's depth and the field aren't given as values. Where a reference slides back into the crystal, it is relaxed again from a symmetric filling of the orbitals, which can leave it tens of meV per atom too high."]}, "run_times": {"this_property": ["r²SCAN+U relaxation, 3 runs (24 atoms, spin-polarised): from 92 s (40 k-points, 6 steps) to 3.4 min (144 k-points, 2 steps) on 16 vCPUs (Intel Xeon), summing to 7.9 min.", "r²SCAN+U single point with band energies, 2 runs (24 atoms, 144 k-points, spin-polarised): 91 s (bands at 61 k-points) and 4.4 min (bands at 186 k-points) on 16 vCPUs.", "r²SCAN+U single point with Berry-phase polarisation, with its SCF unconverged, 2 runs (24 atoms, 75 k-points, spin-polarised): 4.7 to 6.6 min each on 16 vCPUs.", "Together these used 6.7 vCPU-hours."]}}